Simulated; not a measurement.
{"formula": "SrHfTe3", "space_group": "C2", "property": "orbital make-up of the electronic states", "method": {"name": "r²SCAN+rVV10, with Löwdin's projections of the states", "program": "our DFT code", "known_error": "In our tests on 61 crystals, our DFT code and VASP agreed within 0.05 eV on a centre and 1 point on a share nine times in ten, but another choice of orbitals often changes a share by 10 to 60% of itself, and typically moves a centre by 0.1 eV, or by 0.3 for an early metal's d and 0.7 for a metal's p."}, "notes": ["Our DFT code projects the states on free atoms' orbitals, made orthogonal by Löwdin's method, and our own script averages over energy, so counts and shares are approximate.", "A shell's centre is the mean energy of the middle 80% of its filled states, over all its element's atoms, and its marks are the means around their 10% and 90% points. Its count includes its share of the bonds, so a formally empty shell has one too.", "Energies are from the valence-band top, and states are counted down to −17 eV. A shell may have gaps between its marks, so its centre is a mean and needn't be a level. Weight in a distant band can pull a mark far out, and the centre too.", "The shares of the highest filled and the lowest empty state are means over any states that are degenerate with them. Those within 0.3 eV can differ, since a flatter band nearby can outweigh that state.", "The rest of the states lies in shells that aren't named, such as most elements' outer s, or in no orbital, as between the atoms. Most metals' empty p shells aren't projected on, so their neighbours' counts and shares take in part of that weight.", "The empty d shell of Sr is projected on for the shares, and not for the counts.", "The d shell of Sr is wide enough to take in part of the neighbours' states, so its weight in the filled states can be too high.", "These states are calculated without spin–orbit coupling, which would split Hf 5d and Te 5p.", "The remaining notes are on the crystal's structure and ground state.", "Without spin–orbit coupling, a narrow gap in r²SCAN+rVV10 of a compound of Sb, Te, Hg or Tl can be too wide as well as too narrow.", "With spin–orbit coupling a gap in r²SCAN+rVV10 is usually too narrow, so it needn't be nearer the real one than the gap without."], "caution": "The crystal's structure or ground state is in some doubt; see the notes after the results.", "structure": {"cell": {"a": 7.393, "b": 12.978, "c": 7.88, "beta": 106.87}, "sites": [["Sr", "2a", 0, 0, 0], ["Sr", "2b", 0, 0.1479, 0.5], ["Hf", "2a", 0, 0.3293, 0], ["Hf", "2a", 0, 0.665, 0], ["Te", "4c", 0.193, 0.4982, 0.227], ["Te", "4c", 0.2416, 0.6867, 0.7706], ["Te", "4c", 0.2497, 0.3165, 0.7749]], "relaxed_in": "r²SCAN+rVV10", "starting_structure": "a calculated one from the Alexandria database"}, "values": {"filled_shells": {"Hf 5d": {"electrons_per_atom": 2.7, "centre_eV": null, "lower_mark_eV": null, "upper_mark_eV": -1.4}, "Te 5s": {"electrons_per_atom": 1.8, "centre_eV": -10.54, "lower_mark_eV": -11.1, "upper_mark_eV": -9.1}, "Te 5p": {"electrons_per_atom": 4.8, "centre_eV": -2.08, "lower_mark_eV": -3.6, "upper_mark_eV": -0.8}}, "shares_within_0.3_eV_of_the_valence_band_top_percent": {"Te 5p": 90, "Hf 5d": 4, "Sr 4d": 3, "Te 5s": 1, "the rest": 2}, "shares_within_0.3_eV_of_the_conduction_band_bottom_percent": {"Hf 5d": 66, "Sr 4d": 15, "Te 5p": 12, "Te 5s": 1, "the rest": 7}, "shares_of_the_highest_filled_state_percent": {"Te 5p": 94, "Hf 5d": 3, "Sr 4d": 1, "Te 5s": 1, "the rest": 2}, "shares_of_the_lowest_empty_state_percent": {"Hf 5d": 58, "Sr 4d": 22, "Te 5p": 10, "Te 5s": 2, "the rest": 8}}, "ground_state": {"method": "r²SCAN+rVV10", "program": "our DFT code", "energy_above_hull_meV_per_atom": 96, "magnetic_order": "none"}, "notes_on_the_results": {"notes": ["Part of Hf 5d lies far down, among the s bands, which pull its lower mark down to −8.2 eV, and can pull its centre too, which comes out at −2.78 eV, so neither is given as a value.", "The remaining notes are on the crystal's structure and ground state.", "Another structure of this formula, one built by analogy with a form of SrHfS₃, in space group Pnma, lies 21 meV per atom below the crystal."]}, "run_times": {"this_property": ["Our DFT code, r²SCAN+rVV10 single point with density of states, 2 runs (10 atoms, 4×4×4 k-mesh, 648-point k-mesh for the density of states): 2.3 to 2.6 min each on 16 vCPUs (Intel Xeon).", "Of these, the runs added for the analysis of the shells (methods run: r²SCAN+rVV10) used 37 vCPU-minutes.", "Of these, the runs added for the analysis of the band edges (methods run: r²SCAN+rVV10) used 41 vCPU-minutes.", "A calculation may also rest on runs that weren't added for it."]}}